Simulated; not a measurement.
{"formula": "C6H14Cl2CuN6O4", "space_group": "P2_1/c", "property": "magnetic ground state among collinear orders", "method": {"name": "r²SCAN+rVV10", "program": "dft", "known_error": "On insulators without a U in our tests, it told rightly whether a magnet has a net moment or is an antiferromagnet in 124 of 135, missed measured ordered moments by 0.4 μB on average, and gave an order to 9 of 22 that really have none. Its competing phases and elements may have used any of our builds. Put on one zero, their energies agreed within 0.13 meV per atom in nine of ten, but about one magnetic run in fifty ended in another state."}, "notes": ["The moments are spins alone, and a site's is that within a sphere whose radius is about 0.4 of its atom's shortest bond.", "A label such as O1 counts that element's sites, in the structure's order.", "r²SCAN binds monovalent Cu in oxides too weakly against divalent Cu and the metal, by about 0.1 eV for each Cu atom in our test against measurement. So it makes Cu₂O unstable against CuO and Cu, though the real one is stable. r²SCAN binds monovalent Cu in halides too weakly against divalent Cu and the metal, by 0.3 to 0.5 eV for each Cu atom in our tests against measurement. So it makes the real CuCl, CuBr and CuI unstable, and halides with less Cu too stable.", "Without a U, the gap in r²SCAN+rVV10 of a compound with moments on an open d shell can be several times too narrow."], "caution": "Some of these results are doubtful; see the notes after them.", "values": {"magnetic_order": "ferromagnetic", "kind_of_order_is_decided_in_this_method": false, "net_moment_μB_per_formula_unit": 1.0, "magnetisation_T": 0.037, "site_moments_μB": {"Cu": 0.61, "O1": 0.06, "Cl": 0.08}, "list_of_orders": [{"order": "spins opposed in none of the Cu–Cu pairs at 6.88 Å, all at 7.13 Å and half at 7.34 Å", "energy_meV_per_magnetic_atom": -0.1}, {"order": "spins opposed in all of the Cu–Cu pairs at 6.88 Å, all at 7.13 Å and half at 7.34 Å", "energy_meV_per_magnetic_atom": -0.1}, {"order": "spins opposed in none of the Cu–Cu pairs at 6.88 Å, none at 7.13 Å and all at 7.34 Å", "energy_meV_per_magnetic_atom": 0.0}, {"order": "spins opposed in all of the Cu–Cu pairs at 6.88 Å, none at 7.13 Å and none at 7.34 Å", "energy_meV_per_magnetic_atom": 0.0}, {"order": "parallel spins", "energy_meV_per_magnetic_atom": 0}]}, "structure": {"cell": {"a": 6.88, "b": 12.824, "c": 7.125, "beta": 97.62}, "sites": [["Cu", "2a", 0, 0, 0], ["C", "4e", 0.2321, 0.0958, 0.2804], ["C", "4e", 0.3083, 0.188, 0.4008], ["C", "4e", 0.3779, 0.7419, 0.9276], ["O", "4e", 0.0861, 0.1193, 0.1559], ["O", "4e", 0.3066, 0.0083, 0.3016], ["N", "4e", 0.205, 0.7162, 0.8303], ["N", "4e", 0.4259, 0.6581, 0.4526], ["N", "4e", 0.4978, 0.167, 0.5055], ["H", "4e", 0.0957, 0.7299, 0.3162], ["H", "4e", 0.1698, 0.6396, 0.8162], ["H", "4e", 0.1981, 0.2074, 0.4935], ["H", "4e", 0.3152, 0.2544, 0.3063], ["H", "4e", 0.3363, 0.6013, 0.3909], ["H", "4e", 0.4506, 0.1343, 0.9647], ["H", "4e", 0.4622, 0.5914, 0.967], ["Cl", "4e", 0.1916, 0.0484, 0.7791]], "relaxed_in": "r²SCAN+rVV10", "starting_structure": "a measured one from the Crystallography Open Database"}, "ground_state": {"method": "r²SCAN+rVV10", "program": "dft", "energy_above_hull_meV_per_atom": 100}, "notes_on_the_results": {"notes": ["By their coarse meshes of k-points, the list's energies can be several meV off.", "The lowest orders that were compared lie within 1 meV per magnetic atom of each other, so in this method the crystal would order only below about 10 K, if at all, unless other pairs of spins couple more strongly.", "The magnetic order is undecided, since the lowest states are too close to rank with confidence. One of them has opposed spins and no net moment, and the values are for another.", "This is the lowest state found from nine collinear starts. The list's distances and energies, per Cu, are from rougher runs with fewer k-points, on the structure relaxed from parallel spins. The differences below zero are too small for those runs to tell, and the lowest had no final run. In the rougher runs, an opposed order at −0.1 meV per Cu has a gap in r²SCAN+rVV10 that is 0.06 eV wider than parallel spins'. The list leaves out further states, from 0.0 up."]}}